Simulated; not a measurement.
{"formula": "CrB", "space_group": "I4_1/amd", "property": "surface energy and work function", "of": {"face": "(0 0 1)", "termination": "Cr, with B at 0.62 Å beneath it as cut"}, "method": {"name": "r²SCAN on a slab", "program": "dft", "known_error": "In our r²SCAN tests on four faces of Fe and Ni, work functions were 0.25 to 1.0 eV too low, and Fe's mean surface energy matched measurement; other magnets' are untested."}, "notes": ["The slab was started in the crystal's magnetic order, and no other was tried at the face.", "The surface stress is rough: in our test on one face of a metal, it went from 0.8 to 1.9 N/m with the mesh and the thickness.", "The moments are sizes, for each element's outermost atoms, however deep those lie. Each is within a sphere whose radius is about 0.4 of its atom's shortest bond, so a change in that bond at the face changes the value by that alone.", "The cut breaks 47.3 Cr–Cr (2.63 Å) and 23.7 Cr–B (2.26 Å) bonds per nm², for the two new faces together.", "The slab is bare and stoichiometric. A learned potential (PET-OMat) chose its cut and starting positions, from which r²SCAN relaxed it. A reconstruction may have been missed, and no other thickness was tried."], "caution": "The crystal's structure or ground state is in some doubt; see the notes after the results.", "values": {"surface_energy_J_per_m2": 2.98, "work_function_eV": 4.1, "tensile_surface_stress_averaged_over_directions_N_per_m": -2.4, "outer_atoms_move_out_from_slab_middle_A": {"Cr": -0.01}, "moment_within_spheres_of_topmost_atoms_μB": {"Cr": 2.22}, "their_moment_within_spheres_in_the_crystal_μB": {"Cr": 0.45}}, "measured": ["Measured on CrB (Cmcm): work function 3.03 eV (298 K).", "Measured on CrB (Cmcm): work function 3 eV (thermionic emission)."], "structure": {"origin_choice": 2, "cell": {"a": 2.907, "c": 15.594}, "sites": [["Cr", "8e", 0, 0.25, 0.0724], ["B", "8e", 0, 0.25, 0.2174]], "relaxed_in": "r²SCAN", "starting_structure": "a calculated one from the Materials Project", "slab": {"atoms": 32, "thickness_A": 15.6, "surface_cell": {"a": 4.11, "b": 4.11, "gamma": 90.0}}}, "ground_state": {"method": "r²SCAN", "program": "dft", "energy_above_hull_meV_per_atom": 0, "magnetic_order": "antiferromagnetic", "kind_of_order_is_decided_in_this_method": false}, "notes_on_the_results": {"notes": ["The remaining notes are on the crystal's structure and ground state.", "The magnetic order is undecided, since the lowest states are too close to rank with confidence. DFT often gives a metal weak moments that the real one lacks, so this one's may not be real."]}, "run_times": {"this_property": ["The learned potential PET-OMat, screening and relaxations of candidate slabs, 4 runs: from 38 s (at most 96 atoms, 1 face) to 2.3 min (at most 96 atoms, 10 faces) on 16 vCPUs, summing to 4.5 min.", "r²SCAN relaxation in a fixed cell, 3 runs (spin-polarised, cell with vacuum): from 7.2 min (32 atoms, 81 k-points, 5 steps) to 44 min (64 atoms, 35 k-points, 5 steps) on 16 vCPUs, summing to 75 min.", "r²SCAN single point (48 atoms, 98 k-points, spin-polarised, cell with vacuum): 15 min on 32 vCPUs (Intel Xeon).", "r²SCAN single point, 5 runs (spin-polarised): from 57 s (16 atoms, 1,764 k-points) to 17 min (64 atoms, 70 k-points, cell with vacuum) on 16 vCPUs (AMD EPYC), summing to 25 min.", "Together these used 36 vCPU-hours.", "These runs were for 3 cuts of its faces together."]}}